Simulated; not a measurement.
{"formula": "CsPbNpCl6", "space_group": "Imma", "property": "relaxed structure and formation energy", "method": {"name": "r²SCAN+U (U = 1 eV on Np)", "program": "dft", "known_error": "On 18 oxides and halides of Np and Pu in our tests, each left out of the fit of its elements' energies, it missed measured formation enthalpies by 0.04 eV per atom on average, but, partly against estimated enthalpies, it put some halides 0.05 to 0.27 too low."}, "notes": ["A learned potential took the relaxation's first steps, and DFT finished it. No distortion of lower symmetry was looked for, except any that an order of spins or orbitals brings, so the crystal may be unstable against one.", "The values with spin–orbit coupling rest on a further run, with no atom moved and the spins started along c. All the others leave it out. Without spin–orbit coupling, the formation energy of a compound of Pb or Bi is probably too low.", "The hull is built from a list of measured and predicted phases of these elements, in the same method. Most of those were relaxed by a learned potential and then loosely by DFT, which in a few left the potential's cell as it was.", "The energies of the metals with a U, and of O₂, F₂ and Cl₂, each have a shift that is fitted to measured formation enthalpies.", "In our tests on halides, partly against estimated enthalpies, the method favoured trivalent Np too much, by up to 0.25 eV per atom, which bears on the energy above the hull.", "A label such as Cl1 counts that element's sites, in the structure's order.", "The formation energy is relative to bcc Cs, fcc Pb, Np's fitted energy and Cl₂'s fitted energy.", "Our list of phases has no other structure of this formula, so none was compared.", "The moments on neptunium are the spins alone, without the orbital moment, which opposes the spin and is usually as large or larger. The real moments on neptunium, and their order, may be quite different, or they may vanish.", "Neptunium has no stable isotope, so this crystal is radioactive.", "The formation energy isn't corrected for spin–orbit coupling.", "In our tests on NpO₂ and PuO₂, the gap in r²SCAN+U was 0.9 to 1.4 eV too narrow (against the measured gaps in McCleskey et al., J. Appl. Phys. 113, 013515, 2013).", "With spin–orbit coupling a gap in r²SCAN+U is usually too narrow, so it needn't be nearer the real one than the gap without.", "r²SCAN+U can choose the wrong magnetic order, or give one to a crystal that really has none."], "caution": "Some of these results are doubtful; see the notes after them.", "values": {"formation_energy_eV_per_atom": -1.974, "energy_above_hull_meV_per_atom": 107, "band_gap_eV": 2.78, "gap_is_direct": false, "least_direct_gap_eV": 2.81, "density_g_per_cm3": 3.45, "volume_Å3_per_atom": 42.3, "magnetic_order": "antiferromagnetic", "kind_of_order_is_decided_in_this_method": true, "net_moment_μB_per_formula_unit": 0.0, "band_gap_with_spin_orbit_eV": 2.04, "dimensions_of_bonding": 3, "is_polar": false, "nearest_neighbours_Å": {"Np–Cl": 2.74, "Pb–Cl": 2.84, "Cs–Cl": 3.42}, "neighbours": {"Cs": "5 Cl (1 at 3.42 and 4 at 4.29 Å) [4 more Cl at 4.69 Å]", "Pb": "6 Cl (2 at 2.84 and 4 at 2.91 Å) [PbCl₆ octahedron, angles 80 to 100°]", "Np": "6 Cl (4 at 2.74 and 2 at 2.76 Å) [NpCl₆ octahedron, angles 85 to 95°]", "Cl1": "2 Pb at 2.84 Å (122° apart) and 1 Cs at 3.42 Å", "Cl2": "2 Np at 2.76 Å (139° apart)", "Cl3": "1 Np at 2.74 Å, 1 Pb at 2.91 Å and 1 Cs at 4.29 Å"}, "lowest_mixture_of_other_formulas": [{"formula": "CsPb2Cl5", "space_group": "I4/mcm", "share_of_atoms": 0.444, "formation_energy_eV_per_atom": -1.634, "structure_is_from": "the Materials Project"}, {"formula": "NpCl3", "space_group": "P6_3/m", "share_of_atoms": 0.333, "formation_energy_eV_per_atom": -2.461, "structure_is_from": "the Materials Project"}, {"formula": "Cs2NpCl5", "space_group": "Pnma", "share_of_atoms": 0.222, "formation_energy_eV_per_atom": -2.408, "structure_is_by_analogy": true}], "energy_above_that_mixture_meV_per_atom": 107}, "structure": {"cell": {"a": 9.933, "b": 10.343, "c": 14.822}, "sites": [["Cs", "4e", 0, 0.25, 0.5737], ["Pb", "4c", 0.25, 0.25, 0.25], ["Np", "4a", 0, 0, 0], ["Cl", "4e", 0, 0.25, 0.3429], ["Cl", "4e", 0, 0.25, 0.9341], ["Cl", "16j", 0.2014, 0.0407, 0.123]], "relaxed_in": "r²SCAN+U (U = 1 eV on Np)", "before_relaxation": {"source": "a calculated one from the Alexandria database", "space_group": "Imma", "cell": {"a": 10.004, "b": 10.44, "c": 14.541}, "sites": [["Cs", "4e", 0, 0.25, 0.5837], ["Pb", "4c", 0.25, 0.25, 0.25], ["Np", "4a", 0, 0, 0], ["Cl", "4e", 0, 0.25, 0.3466], ["Cl", "4e", 0, 0.25, 0.944], ["Cl", "16j", 0.2002, 0.0353, 0.1239]]}}, "notes_on_the_results": {"notes": ["The lowest orders that were compared lie within 1 meV per magnetic atom of each other, so in this method the crystal would order only below about 10 K, if at all, unless other pairs of spins couple more strongly.", "Through its 6 Cl, Pb shares corners with 2 Pb (Pb–Cl–Pb 122°) and 4 Np. Through its 6 Cl, Np shares corners with 4 Pb and 2 Np (Np–Cl–Np 139°). That count leaves out Cs.", "Occupations of the f shells' natural orbitals, out of 1 for each spin, with U = 1 eV on Np: Np, majority 1.00 × 3, 0.99, 0.04 × 2, 0.01 and minority 0.04 × 2, 0.03, 0.01 × 3, 0.00. These 5f orbitals are found without spin–orbit coupling, which would mix them, so the real states are combinations of them.", "The electrons with a U may settle in several states, and this is the lowest that a search found in this cell.", "The band gap is indirect, from the zone-boundary point k = (0, 0, 1) to Γ. The least direct gap lies at the zone-boundary point k = (0, 0, 1). Here k is in the reciprocal axes of the conventional cell."]}, "run_times": {"relaxation_and_ground_state": ["The learned potential PET-OMat, first guess at the structure, which DFT may not use (18 atoms): 12 s on 4 vCPUs (AMD EPYC).", "r²SCAN+U single point, 6 runs (18 atoms, spin-polarised): from 21 s (16 k-points, light settings) to 62 s (16 k-points) on 4 vCPUs (AMD EPYC), summing to 3.1 min.", "r²SCAN+U single point, 6 runs (spin-polarised, light settings): from 18 s (36 atoms, 8 k-points) to 49 s (36 atoms, 16 k-points) on 16 vCPUs, summing to 3.1 min.", "r²SCAN+U search for the lowest filling of the orbitals, 2 runs (18 atoms, 4 k-points, spin-polarised, light settings): 21 to 31 s each on 4 vCPUs (AMD EPYC).", "r²SCAN+U relaxation, 3 runs (18 atoms, spin-polarised): from 2.2 min (48 k-points, 2 steps) to 4.4 min (16 k-points, 11 steps) on 16 vCPUs (Intel Xeon), summing to 8.9 min.", "r²SCAN+U single point with band energies, 3 runs (18 atoms, spin-polarised): from 37 s (2×2×2 k-mesh, bands at 14 k-points) to 1.8 min (48 k-points, bands at 50 k-points) on 16 vCPUs (Intel Xeon), summing to 3.8 min.", "r²SCAN+U+SOC single point with band energies, 2 runs (18 atoms, 2×2×2 k-mesh): 5.4 min (bands at 14 k-points) and 8.2 min (with a search for the band edges over many further k-points) on 16 vCPUs.", "Together these used 8.1 vCPU-hours."]}}